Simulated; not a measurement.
{"formula": "Ba2MgWO6", "space_group": "Fm-3m", "property": "point defect", "of": {"defect": "O vacancy"}, "method": {"name": "r²SCAN supercell at one k-point, searched from several starting structures in PBEsol, corrected for its size, and set against HSE06's band edges", "program": "VASP 6.6.1, with our DFT code for the band edges and the permittivity, our DFT code for the search for higher spins, and pydefect 0.10.1 for the correction", "known_error": "Seven anion vacancies' levels were 0.6 eV from measured ones on average; formation energies were 0.5 eV off for Schottky and Frenkel pairs, nearly all in halides, and a like calculation of neutral oxygen vacancies was 0.8 eV off."}, "notes": ["Charges from +2 to 0 were calculated, in a supercell of 60 atoms whose images lie 9.9 Å apart. There, at one mean-value k-point, away from Γ, VASP relaxed six defect structures with PBEsol, and then, with r²SCAN, the best at each charge that the defect held. A relaxation stops, often at its first step in the second functional, once it is predicted to gain under 4 meV more in the first or 8 meV in the second, and that gain is counted. One that runs out of steps may have up to 50 meV left. The size correction (after Kumagai and Oba) uses a static permittivity of 21.", "The remaining notes are on the crystal's structure and ground state.", "In a wide-gap oxide of Ti, V, Nb, Ta, Mo or W, the gap in r²SCAN is typically 0 to 15% below the measured edge of absorption, by our tests."], "caution": "Some of these results are doubtful; see the notes after them.", "values": {"host_band_gap_eV": 4.32, "stable_charges": [2, 1, 0], "further_charges_may_be_stable": true, "transition_levels": [{"charges": "+2/+1", "above_valence_band_eV": 3.18, "below_conduction_band_eV": 1.14}, {"charges": "+1/0", "above_valence_band_eV": 3.83, "below_conduction_band_eV": 0.49}], "formation_energy_with_fermi_level_at_valence_band_top_eV": {"+2": -4.95, "+1": -1.76, "0": 2.06}, "formation_energy_with_fermi_level_in_mid_gap_eV": -0.63, "growth_for_these_energies": {"favours_the_defect": "most", "chemical_potentials_from_elements_at_0_K_eV": {"O": -4.37}, "in_equilibrium_with": ["elemental W", "solid MgO from the Materials Project", "solid BaO from the Materials Project"]}, "opposite_growth": {"chemical_potentials_from_elements_at_0_K_eV": {"O": -1.1}, "in_equilibrium_with": ["O₂ gas at 1000 K and 1 bar"], "adds_to_formation_energy_eV": 3.27}, "unpaired_electrons": {"+2": 0, "+1": 1, "0": 2}, "capture_of_a_carrier": {"charge_before": 1, "captures": "hole", "zero_phonon_line_eV": 3.18, "relaxation_energy_eV": 0.96, "mean_phonon_energy_meV": 58, "huang_rhys_factor": 16.6, "classical_barrier_to_nonradiative_capture_eV": 1.3, "emission_peak_if_radiative_eV": 2.23, "emission_width_at_300_K_eV": 0.62}}, "structure": {"cell": {"a": 8.113}, "sites": [["Ba", "8c", 0.25, 0.25, 0.25], ["Mg", "4a", 0, 0, 0], ["W", "4b", 0.5, 0.5, 0.5], ["O", "24e", 0.262, 0, 0]], "relaxed_in": "r²SCAN", "starting_structure": "a measured one from the Crystallography Open Database"}, "ground_state": {"method": "r²SCAN", "program": "our DFT code", "energy_above_hull_meV_per_atom": 0, "magnetic_order": "none"}, "notes_on_the_results": {"notes": ["Aligned by the mean electrostatic potential, HSE06's valence-band top lies 0.75 eV below r²SCAN's, and its conduction-band bottom 0.36 eV above r²SCAN's, whose gap is 3.21 eV with the supercell's settings. These values leave out spin–orbit coupling, which narrows the ground state's gap by 0.03 eV. Unless it is said below, a deep level stays put while those edges move, so its depth changes by that edge's shift.", "At a charge of +2, its nearest W (at first 1.93 Å away) moves about 0.25 Å outwards, and its nearest Mg (at first 2.13 Å away) moves about 0.2 Å outwards. At a charge of +1, with one unpaired electron and 44% of the atoms' spin on one W, its nearest W (at first 1.93 Å away) moves about 0.15 Å outwards, and its nearest Mg (at first 2.13 Å away) moves about 0.15 Å outwards. At a charge of 0, with two unpaired electrons and 67% of the atoms' spin on one W, its nearest W (at first 1.93 Å away) moves about 0.05 Å outwards, and its nearest Mg (at first 2.13 Å away) moves about 0.15 Å outwards.", "Where a closed shell's last filled and first empty orbitals lay close in energy and were at least partly localised, our DFT code relaxed it in r²SCAN both without spin and as a triplet. For the charge of 0, where they lay 0.61 eV apart, the triplet was then relaxed in VASP too, and there it lies 0.17 eV lower than the closed shell, and so takes its place. No state with opposed spins and no net moment was sought.", "At a charge of +1 the defect can capture a hole from the valence-band top, which frees 3.18 eV. The atoms then move, by 2.2 amu^½ Å in mass-weighted distance, and give 0.96 eV to phonons, so the emission peaks at 2.23 eV. Of that relaxation, 0.33 eV is the correction for the cell's size, mostly for the ions' polarisation beyond it. The motion and its forces are only those within the cell. By the forces that set off that motion, the phonons' mean energy is 58 meV, and so the Huang–Rhys factor is 17. That makes the band 0.55 eV wide at half its height in the cold, and 0.62 eV at 300 K. The two states' parabolas cross 1.3 eV up, which is the classical barrier to capture without light. Any error in HSE06's gap passes into these energies. Stiff modes rule the phonons' mean energy, so the Huang–Rhys factor is a lower bound. The hole is taken from its band's edge, though by this method it first traps itself in this crystal, by 0.46 eV, which would lower the zero-phonon line by as much. In our tests in GaN, this method's emission peaks were 0.15 to 0.9 eV too low.", "No run was made at a negative charge, since the search stops where PBEsol shows no level of the defect's own for more electrons, so such a state isn't ruled out.", "O₂ is taken as no richer than at 1000 K and 1 bar, and all else is at 0 K. With the Fermi level less than 2.47 eV above the valence-band top its energy is below zero, so it would form until it had pushed the Fermi level back.", "Each charge's spin was chosen at a k-point that splits degenerate levels, and in PBEsol unless another came close there or a triplet was run as above, so a higher one may be the true one. In such a compound of W, HSE06's gap may be too wide as well as too narrow, and the levels' depths err with it. The edges' error also passes into the formation energies of charged states, and of those with a shallow or localised carrier."]}, "run_times": {"this_property": ["Our DFT code, HSE06 single point (10 atoms, 4×4×4 k-mesh): 11 s on 16 vCPUs (AMD EPYC).", "Our DFT code, r²SCAN single point with band energies (10 atoms, 5×5×5 k-mesh, bands at 4 k-points): 7 s on 4 vCPUs (Intel Xeon Platinum 8488C).", "Our DFT code, r²SCAN DFPT Γ-point phonons, permittivity and Born charges with their ground state (10 atoms, 4×4×4 k-mesh, further k-points of its own for the field's response): 27 s on 4 vCPUs (AMD EPYC).", "pydefect, finite-size charge corrections, 7 runs: 2 to 3 s each on 4 vCPUs (AMD EPYC), summing to 16 s.", "Our DFT code, r²SCAN relaxation of a supercell's atoms, to compare its spins, 2 runs (59 atoms, 1 k-point): 47 s (3 steps) and 3.6 min (spin-polarised, 6 steps) on 4 vCPUs (Intel Xeon).", "Its runs, timed or not, include those on the perfect crystal, and any on an element, but not those behind its hull of competing phases."]}}